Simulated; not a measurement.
{"series": "Capture at the levels of Rh_Mg in rock-salt MgO", "what_changes": "the charge", "about": "These values are gathered from the members' own records, and the series may have further members that aren't given here. A pair of members is compared in the methods that have both. The methods disagree on it if two put it in opposite orders, each by more than any stated margin, and it's otherwise too close to tell if one is within that margin. Signs are counted likewise. A percentage is null where the mean size is within the margin. Agreement between methods doesn't show that they're right.", "quantities": [{"quantity": "the level above the valence band, in eV", "methods_and_checks": ["DFT, in supercells of 120 to 224 sites, with the screened hybrid HSE06, r²SCAN with 1/ε∞ of exact exchange (DD-r²SCAN), the middle-range hybrid HISS and plain r²SCAN. Each has its own band edges and its own curves, along the line between the two charges' minima. A small v is a vacancy. HSE06's levels passed their lab check, missing 55 measured ones, mostly in Si, Ge and GaN, by 0.13 eV on average (10% of the gap), while HISS's and r²SCAN's failed it. HSE06's differences within a host missed by 0.14 eV, nearly their own mean size, its only three in oxides were about 0.4 eV too shallow, and no gate oxide or silicon nitride was checked."], "members": [{"member": "(+2/+1)", "HSE06": 0.67, "DD-r²SCAN": 1.55, "HISS": 1.03}, {"member": "(+1/0)", "HSE06": 3.73, "DD-r²SCAN": 4.58, "HISS": 4.2, "r²SCAN": 3.05}, {"member": "(0/-1)", "note": "Its own record has further notes.", "HSE06": 4.44, "DD-r²SCAN": 5.3, "HISS": 5.05, "r²SCAN": 3.68}]}, {"quantity": "the mean of the two charges' relaxation energies, in eV", "methods_and_checks": ["DFT, in supercells of 120 to 224 sites, with the screened hybrid HSE06, r²SCAN with 1/ε∞ of exact exchange (DD-r²SCAN), the middle-range hybrid HISS and plain r²SCAN. Each has its own band edges and its own curves, along the line between the two charges' minima. A small v is a vacancy. These missed their lab check: 20 in HSE06, mostly in GaN, were too large by 0.17 eV on average (53% of their mean), as an offset and not a factor, though changes within a host were good to 28%."], "members": [{"member": "(+2/+1)", "note": "r²SCAN's rests on an extended curve.", "HSE06": 1.03, "DD-r²SCAN": 1.12, "HISS": 1.13, "r²SCAN": 0.95}, {"member": "(+1/0)", "HSE06": 1.63, "DD-r²SCAN": 1.73, "HISS": 1.75, "r²SCAN": 1.51}, {"member": "(0/-1)", "note": "Its own record has further notes.", "HSE06": 1.58, "DD-r²SCAN": 1.68, "HISS": 1.69, "r²SCAN": 1.48}], "agreement": {"margin": 0.03, "all methods": {"on_each_member's_sign": {"agree": 3, "disagree": 0}, "on_each_pair's_order": {"disagree": 0}}, "DD-r²SCAN against HSE06": {"on_each_member's_sign": {"agree": 3, "disagree": 0}, "on_each_pair's_order": {"agree": 3, "disagree": 0}, "mean_difference": 0.0967, "mean_absolute_difference_as_percent_of_the_mean_size": 6.8, "mean_absolute_difference_in_changes_between_members_as_percent_of_their_mean_size": 1.7}, "HISS against HSE06": {"on_each_member's_sign": {"agree": 3, "disagree": 0}, "on_each_pair's_order": {"agree": 3, "disagree": 0}, "mean_difference": 0.11, "mean_absolute_difference_as_percent_of_the_mean_size": 7.8, "mean_absolute_difference_in_changes_between_members_as_percent_of_their_mean_size": 3.3}, "r²SCAN against HSE06": {"on_each_member's_sign": {"agree": 3, "disagree": 0}, "on_each_pair's_order": {"disagree": 0}, "mean_difference": -0.1, "mean_absolute_difference_as_percent_of_the_mean_size": 7.1, "mean_absolute_difference_in_changes_between_members_as_percent_of_their_mean_size": 6.7}}}, {"quantity": "the classical barrier to capturing an electron, in eV, where the level is in the gap and the curves give one under 2.5", "methods_and_checks": ["DFT, in supercells of 120 to 224 sites, with the screened hybrid HSE06, r²SCAN with 1/ε∞ of exact exchange (DD-r²SCAN), the middle-range hybrid HISS and plain r²SCAN. Each has its own band edges and its own curves, along the line between the two charges' minima. A small v is a vacancy. These missed their lab check: half of 16 in HSE06 were 0.12 to 2.3 eV where the measured activation energy is under 0.09, so a high one doesn't show that the real capture is slow."], "members": [{"member": "(+2/+1)", "note": "HSE06's is over 2.5."}, {"member": "(+1/0)", "note": "HSE06's, DD-r²SCAN's, HISS's and r²SCAN's rest on an extended curve."}, {"member": "(0/-1)", "note": "Its own record has further notes.", "HSE06": 0.03, "r²SCAN": 0.03}]}, {"quantity": "the classical barrier to capturing a hole, in eV, where the level is in the gap and the curves give one under 2.5", "methods_and_checks": ["DFT, in supercells of 120 to 224 sites, with the screened hybrid HSE06, r²SCAN with 1/ε∞ of exact exchange (DD-r²SCAN), the middle-range hybrid HISS and plain r²SCAN. Each has its own band edges and its own curves, along the line between the two charges' minima. A small v is a vacancy. These missed their lab check: half of 16 in HSE06 were 0.12 to 2.3 eV where the measured activation energy is under 0.09, so a high one doesn't show that the real capture is slow."], "members": [{"member": "(+2/+1)", "note": "DD-r²SCAN's, HISS's and r²SCAN's rest on an extended curve.", "HSE06": 0.03, "DD-r²SCAN": 0.04, "HISS": 0.0}, {"member": "(+1/0)"}, {"member": "(0/-1)", "note": "Its own record has further notes. HSE06's, DD-r²SCAN's, HISS's and r²SCAN's rest on an extended curve."}]}]}